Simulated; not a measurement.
{"formula": "TaV2Ga", "space_group": "P4/mmm", "property": "magnetic ordering temperature, exchange couplings and magnons", "method": {"name": "r²SCAN linear response, with a classical Monte Carlo", "program": "The DFT code and UppASD 6.0.2"}, "notes": ["The spins are turned slightly, with all the electrons free to relax, and the energy is mapped on E = −Σ J e·e over pairs of unit vectors, so a positive J favours parallel spins.", "The Curie–Weiss temperature is much rougher than an ordering temperature, and can have the wrong sign where couplings compete.", "A coupling's neighbours are the number of such pairs that an atom of its first site has, on average.", "The values leave out spin–orbit coupling.", "The remaining notes are on the crystal's structure and ground state.", "r²SCAN can give a metal moments that are too large, or that the real one lacks, and can choose the wrong order.", "r²SCAN's large moments on V made several metals' volumes over 5% too large in our tests."], "caution": "Some of these results are doubtful; see the notes after them.", "structure": {"cell": {"a": 4.271, "c": 3.327}, "sites": [["Ta", "1a", 0, 0, 0], ["V", "2e", 0, 0.5, 0.5], ["Ga", "1c", 0.5, 0.5, 0]], "relaxed_in": "r²SCAN", "starting_structure": "a calculated one from the Alexandria database"}, "values": {"neel_temperature_K": 1780, "mean_field_temperature_K": 2220, "curie_weiss_temperature_K": -1350, "model_keeps_the_order": true, "magnon_bandwidth_meV": 739, "fastest_magnon_speed_km_per_s": 190, "mean_spins_with_what_they_induce_μB": {"V": 1.74}, "chief_couplings": [{"pair": "V–V", "distance_Å": 3.02, "neighbours": 4, "spins": "opposed", "J_meV": -64.3}, {"pair": "V–V", "distance_Å": 3.33, "neighbours": 2, "spins": "opposed", "J_meV": -34.1}, {"pair": "V–V", "distance_Å": 4.27, "neighbours": 2, "spins": "parallel", "J_meV": 21.0}, {"pair": "V–V", "distance_Å": 4.27, "neighbours": 2, "spins": "parallel", "J_meV": 15.3}, {"pair": "V–V", "distance_Å": 4.49, "neighbours": 8, "spins": "parallel", "J_meV": 11.0}, {"pair": "V–V", "distance_Å": 5.41, "neighbours": 4, "spins": "opposed", "J_meV": -29.2}, {"pair": "V–V", "distance_Å": 5.41, "neighbours": 4, "spins": "opposed", "J_meV": -14.8}, {"pair": "V–V", "distance_Å": 6.65, "neighbours": 2, "spins": "parallel", "J_meV": -6.1}, {"pair": "V–V", "distance_Å": 6.75, "neighbours": 8, "spins": "opposed", "J_meV": 2.4}]}, "ground_state": {"method": "r²SCAN", "program": "dft", "energy_above_hull_meV_per_atom": 42, "magnetic_order": "antiferromagnetic"}, "notes_on_the_results": {"notes": ["The state that began with all its spins parallel has lost its moments, and lies 88 meV per spin above this order in r²SCAN, which is far less than parallel spins do in the model. So its spins don't follow the model, and none of these values can be relied on.", "In this calculation it is a metal.", "All of one atom's couplings add up to: V +575 meV. In such a sum each counts as positive where it favours this order. The model fades them out between 12 and 24 Å, and each sum is of the faded ones, though the chief couplings are given whole. In the model, parallel spins lie 462 meV per spin above this order, with the structure held.", "In the model this order is stable against every small turn, so no spiral, canting or other order lies lower.", "The magnons are from linear spin-wave theory without anisotropy. The higher magnons would be broadened by the electrons' spin flips.", "The response is on a k-mesh of 864 points, with a smearing of 0.1 eV.", "A metal's distant couplings converge slowly. In our test on 142 metals of up to 16 atoms, by the force theorem, a k-mesh 1.5 times as fine, with the couplings faded out by 36 Å, changed the mean-field temperature by a median 1%. It changed those stiffnesses and magnon speeds that we would give as values by a median 3%, and one in ten by over 14%, and it reversed the order's stability against small turns in 9 of the metals."]}, "run_times": {"this_property": ["r²SCAN single point (8 atoms, 128 k-points, spin-polarised, light settings): 10 s on 4 vCPUs (Intel Xeon).", "r²SCAN single point with exchange couplings (8 atoms, 864 k-points, spin-polarised): 14 min on 8 vCPUs (Intel Xeon).", "UppASD, classical Heisenberg Monte Carlo temperature scan with the model's ground state and spin waves (4 spins and 3,804 couplings per cell, supercells of some thousands of spins): 7.5 min on 4 vCPUs (AMD EPYC).", "Together these used 2.3 vCPU-hours."]}}